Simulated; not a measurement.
{"formula": "Y2IrPtSi4", "space_group": "Amm2", "property": "surface energy and work function", "of": {"face": "(0 1 1)", "terminations": ["half a plane of Y, with Y at 0.84 Å, Si at 1.43 Å and Ir at 1.71 Å beneath it as cut", "half a plane of Y, with Si at 0.58 Å and Pt at 0.89 Å beneath it as cut"]}, "method": {"name": "r²SCAN on a slab", "program": "dft", "known_error": "In our r²SCAN tests, work functions were 0.2 eV too low on average and up to 0.7 (37 faces of 16 crystals), and five elements' mean surface energies within 21% of measurement; compounds' are untested."}, "notes": ["The surface stress is rough: in our test on one face of a metal, it went from 0.8 to 1.9 N/m with the mesh and the thickness.", "The cut leaves half of one plane on each side, and a face that ends in a whole plane can have very different values.", "The slab's two sides differ, so its energy and stress are their means, and any pair of numbers is in the order of the terminations.", "The slab is bare and stoichiometric. A learned potential (PET-OMat) chose its cut and starting positions, from which r²SCAN relaxed it, with its middle held. A reconstruction may have been missed, and no other thickness was tried.", "The values leave out spin–orbit coupling."], "structure": {"cell": {"a": 4.166, "b": 4.131, "c": 16.723}, "sites": [["Y", "2a", 0, 0, 0], ["Y", "2b", 0.5, 0, 0.2094], ["Ir", "2a", 0, 0, 0.7833], ["Pt", "2b", 0.5, 0, 0.4311], ["Si", "2a", 0, 0, 0.355], ["Si", "2a", 0, 0, 0.6435], ["Si", "2b", 0.5, 0, 0.5719], ["Si", "2b", 0.5, 0, 0.8534]], "relaxed_in": "r²SCAN", "starting_structure": "a calculated one from the Open Quantum Materials Database", "slab": {"atoms": 48, "thickness_A": 12.0, "surface_cell": {"a": 4.17, "b": 17.23, "gamma": 90.0}}}, "values": {"mean_surface_energy_J_per_m2": 1.62, "work_function_eV": [3.19, 4.17], "mean_tensile_surface_stress_averaged_over_directions_N_per_m": 1.8, "outer_atoms_move_out_from_slab_middle_A": [{"Y": -0.35}, {"Y": -0.29}]}, "ground_state": {"method": "r²SCAN", "program": "dft", "energy_above_hull_meV_per_atom": 22, "magnetic_order": "none"}, "notes_on_the_results": {"notes": ["The cut breaks 25.1 Y–Si (3.09 to 3.20 Å), 5.6 Y–Ir (3.18 Å), 5.6 Y–Pt (3.15 Å), 2.8 Ir–Si (2.39 Å) and 2.8 Pt–Si (2.44 Å) bonds per nm², for the two new faces together.", "Another cut of this face gives 1.52 J/m², as the mean of its two sides."]}, "run_times": {"this_property": ["The learned potential PET-OMat, first guess at the structure, which DFT may not use (8 atoms): 12 s on 4 vCPUs (Intel Xeon).", "The learned potential PET-OMat, screening and relaxations of candidate slabs, 4 runs (at most 112 atoms): from 27 s (1 face) to 2.3 min (14 faces) on 16 vCPUs, summing to 3.9 min.", "r²SCAN relaxation in a fixed cell, 5 runs (cell with vacuum): from 15 s (16 atoms, 81 k-points, 5 steps) to 64 s (48 atoms, 27 k-points, 6 steps) on 16 vCPUs, summing to 3.7 min.", "r²SCAN single point, 10 runs: from 13 s (8 atoms, 1,456 k-points) to 85 s (48 atoms, 52 k-points, cell with vacuum) on 16 vCPUs, summing to 6.2 min.", "Together these used 3.7 vCPU-hours.", "These runs were for 5 cuts of its faces together."]}}